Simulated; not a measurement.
{"formula": "InN", "space_group": "P6_3mc", "property": "a dopant's or impurity's charge states, levels and formation energy", "of": {"defect": "P on N's site"}, "series": ["Guests on N's site in InN (P6_3mc)", "P on N's site in different crystals"], "results": {"r²SCAN": {"method": {"name": "r²SCAN supercell at one k-point, searched from several starting structures in PBEsol, corrected for its size, and set against HSE06's band edges, with the energies of the states that are stable or nearly so from a larger supercell of 140 atoms at four k-points", "program": "VASP 6.6.1 for the supercells and the alignment of the band edges, and our DFT code for the host's permittivities, gap in HSE06 and competing phases, with our own scripts for the search, the relaxations and the size correction", "known_error": "As it's run here, against 16 measured levels of s and p elements on a site (12 in Si or Ge), this method was 0.09 eV off on average, or 7% of the gap (34% at worst), where guessing mid-gap is 31% off. That passed our mark. It gave no value for 2 more. For impurities of all sorts it missed our pass mark in Ge, since it lacked over a fifth of the levels and it often mistook the change from one guest to another: 29 levels were 24% of the gap off on average, and mostly too high. The tests of the method as it's run here weren't blind: the calculation, and our rules for which values count, were refined after results on those cases had been seen, though nothing was fitted to them. Formation energies were checked only for 8 interstitial 3d metals in Si, and were 0.43 eV (16%) from measured ones on average, and mostly too low.", "formation_energies": "They are VASP's, all lowered by 0.14 eV, which is our DFT code's difference from it on single points at a charge of 0, each with its own elements. That is because VASP's PAW files here are lighter."}, "values": {"host_band_gap_in_HSE06_eV": 0.68, "stable_charges": [0], "transition_levels": [], "formation_energy_with_fermi_level_at_valence_band_top_eV": {"+3": 2.15, "+2": 2.05, "+1": 1.82, "0": 1.69}, "formation_energy_with_fermi_level_in_mid_gap_eV": 1.69, "growth_for_these_energies": {"chemical_potentials_from_elements_at_0_K_eV": {"P": -1.29, "N": -0.2}, "in_equilibrium_with": ["elemental In", "solid In₃P₇N₁₂ from our own calculations"]}}, "bader_charges": {"method": "Bader's partition of r²SCAN's density in our DFT code, on VASP's structures and spins, in units of e. They are usually much smaller than formal charges.", "by_the_cell's_charge": {"0": {"guest": -1.09, "atom_that_it_replaces": -1.56, "nearest_neighbours": [{"element": "In", "count": 4, "mean_charge": 1.41, "in_the_perfect_crystal": 1.56}]}}}, "second_code": {"method": "Our DFT code repeated the stable states in r²SCAN as single points on VASP's structures and spins, with its own PAW files and its own energies of the elements. It then searched each for a lower electronic state, with the spin free and the atoms held. The structures, the band edges, any change in a larger supercell and any hydrogen-like estimate are taken from the first calculation, so those aren't checked.", "formation_energy_from_the_elements_in_mid_gap": {"dft_eV": 0.6, "difference_as_percent": -19.4}, "search_by_charge": {"0": "It found no state more than 0.05 eV lower."}}}, "HSE06": {"method": {"name": "HSE06 supercell at one k-point, with the atoms relaxed from where r²SCAN left them after a search in PBEsol, and corrected for its size, with r²SCAN's changes of energy in a larger supercell of 140 atoms at four k-points", "program": "Our DFT code, after the semilocal runs in VASP 6.6.1, with our own scripts for the search, the relaxations and the size correction", "known_error": "As it's run here, against 18 measured levels of s and p elements on a site (13 in Si or Ge), this method was 0.08 eV off on average, or 9% of the gap (36% at worst), and mostly too high, where guessing mid-gap is 32% off. That passed our mark. For impurities of all sorts it missed our pass mark in Ge, since it lacked over a fifth of the levels and it often mistook the change from one guest to another: 30 levels were 24% of the gap off on average, and mostly too high. The tests of the method as it's run here weren't blind: the calculation, and our rules for which values count, were refined after results on those cases had been seen, though nothing was fitted to them."}, "values": {"host_band_gap_eV": 0.68, "stable_charges": [0], "further_charges_may_be_stable": true, "transition_levels": []}}, "DD-RSH-CAM": {"method": {"name": "DD-RSH-CAM supercell at one k-point, with the atoms relaxed from where r²SCAN left them after a search in PBEsol, and corrected for its size, with r²SCAN's changes of energy in a larger supercell of 140 atoms at four k-points", "program": "Our DFT code, after the semilocal runs in VASP 6.6.1, with our own scripts for the search, the relaxations and the size correction", "known_error": "As it's run here, against 16 measured levels of s and p elements on a site (13 in Si or Ge), this method was 0.10 eV off on average, or 10% of the gap (42% at worst), and mostly too high, where guessing mid-gap is 31% off. That passed our mark. It gave no value for 2 more. For impurities of all sorts it missed our pass mark in Ge, since it lacked over a fifth of the levels and it often mistook the change from one guest to another: 30 levels were 23% of the gap off on average, and mostly too high. The tests of the method as it's run here weren't blind: the calculation, and our rules for which values count, were refined after results on those cases had been seen, though nothing was fitted to them."}, "values": {"host_band_gap_eV": 0.68, "stable_charges": [0], "further_charges_may_be_stable": true, "transition_levels": []}}}, "formation_energy_from_the_elements_in_mid_gap": {"about": "The guest comes from its element at 0 K, and any atom that it replaces returns to its own, so no compound limits their chemical potentials. The Fermi level is in the middle of HSE06's gap, and each method has its own lowest charge there. The elements have r²SCAN's structures and magnetic orders in each method, but for weak moments and moves worth under 0.05 eV, and any change that r²SCAN found in a larger supercell is added in each. Unless it's noted otherwise, the r²SCAN and rev-vdW-DF2 values are VASP's, shifted by our DFT code's difference from it on single points in r²SCAN. The HSE06 value comes from the same code and supercells as its levels, with no dispersion forces. The rev-vdW-DF2 value comes from single points in VASP on r²SCAN's structures and spins, at each charge within 0.5 eV of the lowest in r²SCAN. HSE06's and rev-vdW-DF2's formation energies haven't been checked against measurements.", "r²SCAN": {"program": "VASP, shifted towards our DFT code", "charge": 0, "energy_eV": 0.6}, "HSE06": {"program": "our DFT code", "charge": 0, "energy_eV": 0.3, "by_charge_with_fermi_level_at_valence_band_top_eV": {"0": 0.3}}, "rev-vdW-DF2": {"program": "VASP, shifted towards our DFT code", "charge": 0, "energy_eV": 0.75}, "agreement": {"on_the_sign": "they agree", "spread_eV": 0.45, "spread_as_percent_of_the_mean_size": 82}}, "explaining_quantities": {"about": "These are for the first supercell, and the charges that came out stable, except those whose energy is only an estimate. Each functional relaxes from the last one's structure, and stops once it's predicted to gain under 8 meV more (16 in r²SCAN, after its first step), so distances may be a few hundredths of an Å off its own minimum, or still the last one's. One k-point can split bonds that should be equal, by as much as 6% for a soft centre in a narrow gap, and so a splitting of that size doesn't show a real distortion. A guest's move off its site may be false too. Orbitals are Kohn–Sham ones at the supercell's one k-point, which misses the band edges, and count from that functional's own valence-band top with no correction for the cell's charge, so they aren't transition levels. The nearest atoms needn't all be bonded.", "host_band_edges_on_r²SCAN's_structure_with_the_mean_potentials_aligned": {"r²SCAN": {"valence_band_top_eV": 0.0, "conduction_band_bottom_eV": 0.08}, "HSE06": {"valence_band_top_eV": -0.49, "conduction_band_bottom_eV": 0.19}}, "host_static_permittivity_in_HSE06_principal_values": [12.0, 12.0, 13.5], "r²SCAN": {"moments_and_shares": "within VASP's atomic spheres", "nearest_atoms_of_the_replaced_atom_Å": {"In": [2.16, 2.16, 2.16, 2.17]}, "by_charge": {"0": {"nearest_atoms_Å": {"In": [2.41, 2.41, 2.41, 2.44]}, "guest_off_its_site_Å": 0.03, "largest_move_of_a_host_atom_Å": 0.3, "the_cell's_moment_μB": 0, "highest_filled_orbital": {"eV": -0.02, "percent_on_the_guest": 9}, "lowest_empty_orbital": {"eV": 1.42, "percent_on_the_guest": 2}}}}, "HSE06": {"moments_and_shares": "Hirshfeld's and Voronoi's, in our DFT code", "nearest_atoms_of_the_replaced_atom_Å": {"In": [2.16, 2.16, 2.16, 2.17]}, "by_charge": {"+1": {"is_settled": false, "nearest_atoms_Å": {"In": [2.46, 2.46, 2.47, 2.49]}, "guest_off_its_site_Å": 0.07, "largest_move_of_a_host_atom_Å": 0.37, "the_cell's_moment_μB": 1, "moment_on_the_guest_μB": 0.28, "highest_filled_orbital": {"eV": -0.15, "percent_on_the_guest": 9}, "lowest_empty_orbital": {"eV": 0.43, "percent_on_the_guest": 27}}, "0": {"nearest_atoms_Å": {"In": [2.43, 2.43, 2.43, 2.45]}, "guest_off_its_site_Å": 0.05, "largest_move_of_a_host_atom_Å": 0.32, "the_cell's_moment_μB": 0, "highest_filled_orbital": {"eV": -0.01, "percent_on_the_guest": 18}, "lowest_empty_orbital": {"eV": 2.03, "percent_on_the_guest": 1}}}}, "DD-RSH-CAM": {"moments_and_shares": "Hirshfeld's and Voronoi's, in our DFT code", "nearest_atoms_of_the_replaced_atom_Å": {"In": [2.16, 2.16, 2.16, 2.17]}, "by_charge": {"+1": {"is_settled": false, "nearest_atoms_Å": {"In": [2.44, 2.46, 2.47, 2.49]}, "guest_off_its_site_Å": 0.07, "largest_move_of_a_host_atom_Å": 0.38, "the_cell's_moment_μB": 1, "moment_on_the_guest_μB": 0.28, "highest_filled_orbital": {"eV": -0.16, "percent_on_the_guest": 10}, "lowest_empty_orbital": {"eV": 0.76, "percent_on_the_guest": 28}}, "0": {"nearest_atoms_Å": {"In": [2.42, 2.42, 2.43, 2.45]}, "guest_off_its_site_Å": 0.04, "largest_move_of_a_host_atom_Å": 0.33, "the_cell's_moment_μB": 0, "highest_filled_orbital": {"eV": -0.03, "percent_on_the_guest": 19}, "lowest_empty_orbital": {"eV": 2.2, "percent_on_the_guest": 2}}}}}, "structure": {"host": {"relaxed_in": "r²SCAN", "relaxed_by": "our DFT code", "cell": {"a": 3.547, "c": 5.722}, "sites": [["In", "2b", "1/3", "2/3", 0], ["N", "2b", "1/3", "2/3", 0.3794]], "starting_structure": "a measured one from the Crystallography Open Database"}, "defect_in_r²SCAN": {"supercell_vectors_Å": [[10.642, 0.0, 0.0], [5.321, 9.217, 0.0], [0.0, 0.0, 11.444]], "the_16_nearest_atoms_from_the_guest_by_charge_Å": {"0": [["In", 1.96, -1.13, 0.82], ["In", -1.96, -1.13, 0.82], ["In", 0.0, 2.26, 0.82], ["In", 0.01, 0.01, -2.44], ["In", 0.01, 0.01, 3.53], ["N", 1.8, -3.11, 0.02], ["N", -1.79, -3.11, 0.02], ["N", -3.59, 0.01, 0.02], ["N", -1.8, 3.11, 0.02], ["N", 3.59, 0.01, 0.02], ["N", -1.8, -1.03, -2.93], ["N", 1.8, 3.11, 0.02], ["N", 1.82, -1.04, -2.93], ["N", 0.01, 2.11, -2.93], ["N", -1.8, -1.03, 2.97], ["N", 1.82, -1.04, 2.97]]}}}, "notes": {"on all the methods": ["Charges from +4 to −2 were calculated, in a supercell of 72 atoms whose images lie 10.6 Å apart. There, at one mean-value k-point, away from Γ, VASP relaxed 69 defect structures with PBEsol, and then, with r²SCAN, the best at each charge that the defect held. A relaxation stops, often at its first step in the second functional, once it is predicted to gain under 4 meV more in the first or 8 meV in the second (16 after its first step), and that gain is counted. One that runs out of steps may have up to 50 meV left. The size correction (after Kumagai and Oba) uses a static permittivity of 12.0 to 13.5 by axis, from our DFT code's perturbation theory with HSE06. That permittivity may not be converged. Of the structures in PBEsol, 32 began from random distortions, at charges of +3, +2, +1 and 0, and twelve of these came to no usable end. Where PBEsol left other forms near the best there, the lowest few were relaxed in r²SCAN too. Last, four in PBEsol began from the best structure of a nearby charge. That stage found no clearly lower state that is counted.", "An electron that might trap itself beside it wasn't sought.", "Only the nearest neighbours are listed, so longer bonds may be left out.", "Every value leaves out spin–orbit coupling.", "The host was relaxed with its symmetry kept. On a coarser k-mesh that both codes took, VASP's gap with the supercell's PAW files differs from our DFT code's in HSE06 by −0.010 eV (−1.4%), and in DD-RSH-CAM by +0.002 eV (+0.3%).", "DD-RSH-CAM's share of exact exchange comes from the electronic permittivity in HSE06, since r²SCAN nearly closes the gap, and wasn't made self-consistent. Fitted to the screening in the random-phase approximation on r²SCAN's bands, its inverse range is 1.35 Å⁻¹.", "The search can still miss a lower structure. In 91 settled defects of a random sample, twelve further random starting structures at each charge that they held lowered the least energy at some Fermi level by over 0.1 eV in 11, in r²SCAN's first supercell. The median of those falls was 0.4 eV (17% of the gap), and the largest 1.9 eV. Counting unstable charges too, 27 of 424 states fell by over 0.1 eV. This record's values include no such further random structures.", "To scale any error here, 0.1 eV is 15% of this crystal's gap in HSE06. The tests and other runs of ours that the methods' notes cite mostly used earlier builds of the programs."], "on r²SCAN": ["Aligned by the mean electrostatic potential, HSE06's valence-band top lies 0.49 eV below r²SCAN's, and its conduction-band bottom 0.11 eV above r²SCAN's, whose gap is 0.08 eV with the supercell's settings. Unless it is said below, a deep level stays put while those edges move, so its depth changes by that edge's shift.", "With r²SCAN, VASP also relaxed the states that are stable or nearly so in a larger supercell, of 140 atoms whose images lie 13.6 Å apart, and corrected them likewise. That changed their energies by +0.20 eV at +2, −0.13 eV at +1 and −0.16 eV at 0. In that cell they and the perfect crystal were last relaxed with four k-points in place of one, which by itself changed their energies by up to 0.01 eV, except that a state with a trapped or a widely spread carrier kept one, and takes that change from a state without it. One more state was run in that cell, but at a charge of +3, a carrier that was held in the first cell didn't stay localised there by our test, which can be too strict, so its energy is less sure. The results include those changes, while the structures are the first cell's. Any other charge takes the change of the nearest one that was repeated. Counting from the valence-band top, the first cell alone gave no level in the gap. A still larger cell might move the formation energy by up to as much again, either way.", "The defect is neutral at every Fermi level, with no level in the gap. No positive state was found to be stable in the gap (though the crossing (+1/0) lies only 0.13 eV inside the valence band).", "At a charge of 0, it has 4 In at 2.41 to 2.44 Å, where N had 4 In at 2.16 Å.", "At a charge of +2 it or the atoms near it can rearrange, but the best such structure that was found misses being stable by 0.36 eV where it comes nearest: it has 1 N at 1.81 Å, where N had 4 In at 2.16 Å (of which 4 In are now 2.44 to 2.67 Å away), and lies 0.6 Å off the site, and one N atom has moved 1.1 Å towards the defect's site.", "By these energies the crystal can't form from N₂ at 1000 K and 1 bar (−1.03 eV for N), so the growth that needs the least of that gas is taken, whether or not it is the best.", "These numbers aren't settled, and are only for information. With the Fermi level at the valence-band top, the formation energy came out at 2.65 eV at a charge of +4.", "At a charge of +1, where it isn't stable, the last carriers may be the band's own, which only so small a cell holds near the defect.", "The chemical potentials rest on energies at 0 K in r²SCAN, by our DFT code, of the elements, the host and any competing phases, each relaxed within its symmetry and searched for lower magnetic states in small cells. Those phases were picked from lists of known and predicted crystals by earlier calculations and learned potentials' estimates, so one may have been missed. Unmeasured cells that seem to be only the host with a little of the guest weren't counted.", "The potentials depend on a compound of which our lists have no measured structure. If it isn't really so stable, the defect would usually cost less."], "on HSE06": ["Our DFT code then relaxed the perfect cell and five of the defect's structures in HSE06, on the same lattice. The perfect cell's atoms hardly moved. The valence-band top and the gap of 0.68 eV are HSE06's by our DFT code for the crystal's own cell, whose atoms were relaxed likewise, but on a k-mesh and with its symmetry kept. That hardly changed the gap.", "A charge of +1 isn't counted, since its last carriers may belong to the host, and stay near the defect only in so small a cell. But it may be a real state of the defect.", "At each structure's end our DFT code searched for a lower electronic state, with the net spin free. The atoms were held in that search, so it can miss a state that is lower only once they have moved. For the states that count it found none more than 0.03 eV lower.", "With r²SCAN, VASP also relaxed the states that are stable or nearly so in a larger supercell, of 140 atoms whose images lie 13.6 Å apart, and corrected them likewise. That changed their energies by +0.20 eV at +2, −0.13 eV at +1 and −0.16 eV at 0. In that cell they and the perfect crystal were last relaxed with four k-points in place of one, which by itself changed their energies by up to 0.01 eV, except that a state with a trapped or a widely spread carrier kept one, and takes that change from a state without it. One more state was run in that cell, but at a charge of +3, a carrier that was held in the first cell didn't stay localised there by our test, which can be too strict, so its energy is less sure. HSE06 wasn't run in that cell, and its energies at those charges are given the same changes. Any other charge takes the change of the nearest one that was repeated.", "As the Fermi level rises through the gap, the defect's charge seems to go from +1 to 0. (+1/0) isn't settled, and came out 0.02 eV above the valence-band top and 0.65 eV below the conduction-band bottom. No negative state was found to be stable in the gap.", "Counting from the valence-band top, the study from r²SCAN's energies, in the same gap, has no level in the gap.", "At a charge of 0, it has 4 In at 2.43 Å, where N had 4 In at 2.16 Å. At a charge of +1, with one unpaired electron and 54% of the atoms' spin on one P and two N, it has 4 In at 2.46 to 2.49 Å, where N had 4 In at 2.16 Å.", "At a charge of +2 it can rearrange, but the best such structure that was found misses being stable by 0.45 eV where it comes nearest: it has 1 N at 1.82 Å, where N had 4 In at 2.16 Å (of which 4 In are now 2.44 to 2.67 Å away), and lies 0.6 Å off the site, and one N atom has moved 1.1 Å towards the defect's site.", "The defect's own relaxation in HSE06 gained 0.07 eV at +4, 0.05 eV at +3, 0.02 eV at +2, 0.03 eV at +1 and 0.00 eV at 0."], "on DD-RSH-CAM": ["Our DFT code then relaxed the perfect cell and five of the defect's structures in DD-RSH-CAM, on the same lattice. The perfect cell's atoms hardly moved. The valence-band top and the gap of 0.68 eV are DD-RSH-CAM's by our DFT code for the crystal's own cell, whose atoms were relaxed likewise, but on a k-mesh and with its symmetry kept. That hardly changed the gap. DD-RSH-CAM's share of exact exchange falls from 100% at short range to 14% at long range, which is the inverse of the crystal's electronic permittivity, and is half way between at 0.4 Å.", "A charge of +1 isn't counted, since its last carriers may belong to the host, and stay near the defect only in so small a cell. But it may be a real state of the defect.", "At each structure's end our DFT code searched for a lower electronic state, with the net spin free. The atoms were held in that search, so it can miss a state that is lower only once they have moved. For the states that count it found none more than 0.03 eV lower.", "With r²SCAN, VASP also relaxed the states that are stable or nearly so in a larger supercell, of 140 atoms whose images lie 13.6 Å apart, and corrected them likewise. That changed their energies by +0.20 eV at +2, −0.13 eV at +1 and −0.16 eV at 0. In that cell they and the perfect crystal were last relaxed with four k-points in place of one, which by itself changed their energies by up to 0.01 eV, except that a state with a trapped or a widely spread carrier kept one, and takes that change from a state without it. One more state was run in that cell, but at a charge of +3, a carrier that was held in the first cell didn't stay localised there by our test, which can be too strict, so its energy is less sure. DD-RSH-CAM wasn't run in that cell, and its energies at those charges are given the same changes. Any other charge takes the change of the nearest one that was repeated.", "As the Fermi level rises through the gap, the defect's charge seems to go from +1 to 0. (+1/0) isn't settled, and came out 0.20 eV above the valence-band top and 0.49 eV below the conduction-band bottom. No negative state was found to be stable in the gap.", "Counting from the valence-band top, the study from r²SCAN's energies, in HSE06's gap of 0.7 eV, has no level in the gap.", "At a charge of 0, it has 4 In at 2.42 to 2.45 Å, where N had 4 In at 2.16 Å. At a charge of +1, with one unpaired electron and 60% of the atoms' spin on one P and two N, it has 4 In at 2.44 to 2.49 Å, where N had 4 In at 2.16 Å.", "At a charge of +2 it can rearrange, but the best such structure that was found misses being stable by 0.23 eV where it comes nearest: it has 1 N at 1.81 Å, where N had 4 In at 2.16 Å (of which 4 In are now 2.45 to 2.66 Å away), and lies 0.7 Å off the site, and one N atom has moved 1.1 Å towards the defect's site.", "The defect's own relaxation in DD-RSH-CAM gained 0.08 eV at +4, 0.06 eV at +3, 0.02 eV at +2, 0.05 eV at +1 and 0.01 eV at 0.", "The following capture's numbers are only for information, and aren't settled, since one of its two states isn't counted as stable. At a charge of +1 the defect can capture an electron from the conduction-band bottom, which frees 0.49 eV. The atoms then move, by 1.3 amu^½ Å in mass-weighted distance, and give 0.24 eV to phonons, so the emission peaks at 0.25 eV. Of that relaxation, 0.10 eV is the correction for the cell's size, mostly for the ions' polarisation beyond it. The motion and its forces are only those within the cell. By the forces that set off that motion, the phonons' mean energy is 49 meV, and so the Huang–Rhys factor is 4.9. That makes the band 0.25 eV wide at half its height in the cold, and 0.30 eV at 300 K. The two states' parabolas cross 0.06 eV up, which is the classical barrier to capture without light. Any error in DD-RSH-CAM's gap passes into these energies."]}, "run_times": ["HSE06 single point, with a search for lower states, in our DFT code (72 atoms): 283 s on 8 vCPUs (AMD EPYC).", "HSE06 relaxation, with a search for lower states, in our DFT code, 6 runs (72 atoms): 118 to 3,020 s each on 8 vCPUs (AMD EPYC, Intel Xeon).", "HSE06 band edges of the host in our DFT code (4 atoms): 7 s on 16 vCPUs (AMD EPYC).", "HSE06 relaxation of the host's own cell in our DFT code (4 atoms): 11 s on 8 vCPUs (AMD EPYC).", "DD-RSH-CAM single point, with a search for lower states, in our DFT code, 2 runs (72 atoms): 244 to 389 s each on 8 vCPUs (AMD EPYC).", "DD-RSH-CAM relaxation, with a search for lower states, in our DFT code, 6 runs (72 atoms): 257 to 6,059 s each on 8 vCPUs (AMD EPYC, Intel Xeon).", "DD-RSH-CAM band edges of the host in our DFT code, 2 runs (4 atoms): 10 to 19 s each on 16 vCPUs (AMD EPYC, Intel Xeon).", "DD-RSH-CAM relaxation of the host's own cell in our DFT code (4 atoms): 12 s on 8 vCPUs (AMD EPYC).", "HSE06 single point of a reference in our DFT code, 2 runs (2 to 4 atoms): 8 to 54 s each on 8 vCPUs (AMD EPYC, Intel Xeon).", "r²SCAN single point, with a search for lower states, in our DFT code, 2 runs (72 atoms): 38 to 39 s each on 8 vCPUs (AMD EPYC).", "r²SCAN single point of a reference in our DFT code, 2 runs (2 to 4 atoms): 3 to 4 s each on 8 vCPUs (AMD EPYC)."]}